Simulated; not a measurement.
{"formula": "CmCl3", "space_group": "P6_3/m", "property": "orbital make-up of the electronic states", "method": {"name": "r²SCAN, with Löwdin's projections of the states", "program": "our DFT code", "known_error": "In our tests on 61 crystals, our DFT code and VASP agreed within 0.05 eV on a centre and 1 point on a share nine times in ten, but another choice of orbitals often changes a share by 10 to 60% of itself, and typically moves a centre by 0.1 eV, or by 0.3 for an early metal's d and 0.7 for a metal's p."}, "notes": ["Our DFT code projects the states on free atoms' orbitals, made orthogonal by Löwdin's method, and our own script averages over energy, so counts and shares are approximate.", "A shell's centre is the mean energy of the middle 80% of its filled states, over all its element's atoms, and its marks are the means around their 10% and 90% points. Its count includes its share of the bonds, so a formally empty shell has one too.", "Energies are from the valence-band top, and states are counted down to −12 eV, or −17 for Cm 6d and Cl 3p. A shell may have gaps between its marks, so its centre is a mean and needn't be a level. Weight in a distant band can pull a mark far out, and the centre too.", "In reality the 5f states of Cm are much changed by spin–orbit coupling and by correlation, which are left out, so their figures are only a rough guide.", "The shares of the highest filled and the lowest empty state are means over any states that are degenerate with them. Those within 0.3 eV can differ, since a flatter band nearby can outweigh that state.", "The rest of the states lies in shells that aren't named, such as most elements' outer s, or in no orbital, as between the atoms. Most metals' empty p shells aren't projected on, so their neighbours' counts and shares take in part of that weight.", "The d shell of Cm is wide enough to take in part of the neighbours' states, so its weight in the filled states can be too high.", "The remaining notes are on the crystal's structure and ground state.", "Nearly all the compounds of Cm from which the hull is built are copies of like elements' compounds, so a missing competing phase is likelier than usual.", "The gap of a halide in r²SCAN is typically 25 to 35% too narrow, by our tests.", "With spin–orbit coupling a gap in r²SCAN is usually too narrow, so it needn't be nearer the real one than the gap without.", "r²SCAN can choose the wrong magnetic order, or give one to a crystal that really has none."], "values": {"filled_shells": {"Cm 6d": {"electrons_per_atom": 1.6, "centre_eV": null, "lower_mark_eV": null, "upper_mark_eV": -0.8}, "Cm 5f": {"electrons_per_atom": 7.1, "centre_eV": -1.46, "lower_mark_eV": -2.1, "upper_mark_eV": -0.7}, "Cl 3p": {"electrons_per_atom": 5.4, "centre_eV": -1.59, "lower_mark_eV": -3.1, "upper_mark_eV": -0.3}}, "shares_within_0.3_eV_of_the_valence_band_top_percent": {"Cl 3p": 88, "Cm 5f": 9, "Cm 6d": 2, "the rest": 1}, "shares_within_0.3_eV_of_the_conduction_band_bottom_percent": {"Cm 5f": 96, "Cl 3p": 2, "Cm 6d": 1, "the rest": 1}, "shares_of_the_highest_filled_state_percent": {"Cl 3p": 93, "Cm 5f": 3, "Cm 6d": 2, "the rest": 1}, "shares_of_the_lowest_empty_state_percent": {"Cm 5f": 97, "Cm 6d": 1, "Cl 3p": 1, "the rest": 1}}, "structure": {"cell": {"a": 7.446, "c": 4.196}, "sites": [["Cm", "2c", "1/3", "2/3", 0.25], ["Cl", "6h", 0.3902, 0.0869, 0.25]], "relaxed_in": "r²SCAN", "starting_structure": "a measured one from the Crystallography Open Database"}, "ground_state": {"method": "r²SCAN", "program": "our DFT code", "energy_above_hull_meV_per_atom": 0, "magnetic_order": "antiferromagnetic"}, "notes_on_the_results": {"notes": ["Part of Cm 6d lies far down, among the s bands, which pull its lower mark down to −13.7 eV, and can pull its centre too, which comes out at −4.29 eV, so neither is given as a value."]}, "run_times": {"this_property": ["Our DFT code, r²SCAN single point with density of states (16 atoms, 48 k-points, 567-point k-mesh for the density of states, spin-polarised): 22 s on 16 vCPUs (AMD EPYC)."]}}